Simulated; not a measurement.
{"formula": "Y2ScN3", "space_group": "P-3m1", "property": "Seebeck coefficient against doping and temperature", "of": {"carriers": "holes"}, "method": {"name": "Boltzmann equation at a constant relaxation time, on r²SCAN's bands with spin–orbit coupling", "program": "The DFT code and BoltzTraP2 26.3.1", "known_error": "In our tests on 18 doped crystals with gaps under 1 eV in r²SCAN, it missed 76 measured coefficients by 24 μV/K in the median, and nine in ten by under 100. Our checks add no k-points between the lines that a note describes, so a value can occasionally be off by several times what they show, above all where many bands cross near an edge, as in a supercell."}, "notes": ["The undoped values hang on the gap, and the coefficient above all on the assumption that electrons and holes have the same relaxation time. At 300 K they hold only for a perfect crystal, since a real one's defects can outnumber so few carriers.", "Each mass is that of one parabolic band with as many holes and the same conductivity or Seebeck coefficient. Those are of the holes alone, and count the undoped crystal's own among them.", "The values without an axis are for grains of all orientations side by side.", "While one sign of carrier conducts, the coefficient depends on how the relaxation time changes with energy, and not on its length. The second set of values has scattering in proportion to the density of states, which in doped crystals missed measurements by more, nearly always falling short, and sometimes had the wrong sign.", "Doping only moves the Fermi level in the static crystal's bands, which is crude at 10²¹ per cm³. Phonon drag and polarons are left out, and whether the crystal can be so doped or so heated isn't calculated."], "caution": "Some of these results are doubtful; see the notes after them.", "structure": {"cell": {"a": 3.373, "c": 8.256}, "sites": [["Y", "2d", "1/3", "2/3", 0.3266], ["Sc", "1a", 0, 0, 0], ["N", "1b", 0, 0, 0.5], ["N", "2d", "1/3", "2/3", 0.8458]], "relaxed_in": "r²SCAN", "starting_structure": "a calculated one from the Open Quantum Materials Database"}, "values": {"net_doping_per_cm3": [1e+18, 1e+19, 1e+20, 1e+21], "seebeck_coefficient_microvolt_per_K": {"300 K": [485, 296, 140, 41], "600 K": [167, 398, 222, 82], "900 K": [-106, 167, 274, 123]}, "seebeck_coefficient_with_scattering_by_density_of_states_microvolt_per_K": {"300 K": [378, 196, 84, 18], "600 K": [-20, 303, 152, 38], "900 K": [-219, -18, 192, 59]}, "seebeck_coefficient_by_axis_microvolt_per_K": {"a": {"300 K": [491, 301, 141, 41], "600 K": [174, 400, 223, 82], "900 K": [-100, 172, 275, 123]}, "c": {"300 K": [474, 286, 136, 41], "600 K": [153, 393, 220, 83], "900 K": [-118, 155, 273, 124]}}, "conductivity_over_relaxation_time_1e18_per_ohm_m_s": {"300 K": [0.051, 0.51, 5.0, 47], "600 K": [0.098, 0.5, 5.0, 46], "900 K": [0.82, 0.85, 4.8, 45]}, "conductivity_over_relaxation_time_by_axis_1e18_per_ohm_m_s": {"a": {"300 K": [0.05, 0.5, 5.1, 48], "600 K": [0.098, 0.51, 5.0, 47], "900 K": [0.81, 0.86, 4.9, 45]}, "c": {"300 K": [0.053, 0.52, 4.9, 45], "600 K": [0.098, 0.49, 4.8, 44], "900 K": [0.82, 0.84, 4.7, 43]}}, "undoped_seebeck_coefficient_microvolt_per_K": {"300 K": -376, "600 K": -198, "900 K": -137}, "undoped_seebeck_coefficient_with_scattering_by_density_of_states_microvolt_per_K": {"300 K": -426, "600 K": -302, "900 K": -235}, "undoped_seebeck_coefficient_by_axis_microvolt_per_K": {"a": {"300 K": -379, "600 K": -192, "900 K": -131}, "c": {"300 K": -370, "600 K": -209, "900 K": -148}}, "undoped_conductivity_over_relaxation_time_1e18_per_ohm_m_s": {"300 K": 0.0004, "600 K": 0.1, "900 K": 0.84}, "undoped_conductivity_over_relaxation_time_by_axis_1e18_per_ohm_m_s": {"a": {"300 K": 0.00039, "600 K": 0.1, "900 K": 0.84}, "c": {"300 K": 0.00041, "600 K": 0.1, "900 K": 0.84}}, "undoped_carriers_of_each_sign_per_cm3": {"300 K": 2300000000000000.0, "600 K": 6.2e+17, "900 K": 5.5e+18}, "fermi_level_below_the_valence_band_top_eV": {"300 K": [-0.07, 0.0, 0.09, 0.31], "600 K": [-0.19, -0.09, 0.05, 0.29], "900 K": [-0.24, -0.18, 0.0, 0.27]}, "conductivity_mass_in_electron_masses": {"300 K": [0.55, 0.56, 0.56, 0.6], "600 K": [0.57, 0.57, 0.57, 0.61], "900 K": [0.58, 0.58, 0.59, 0.63]}, "seebeck_mass_in_electron_masses": {"300 K": [0.94, 0.99, 1.2, 1.4], "600 K": [1.2, 1.2, 1.2, 1.4], "900 K": [1.3, 1.3, 1.3, 1.6]}, "highest_power_factor_over_relaxation_time_1e10_W_per_m_K2_s": {"300 K": 10, "600 K": 32, "900 K": 68}, "doping_at_that_power_factor_per_cm3": {"300 K": 2e+20, "600 K": 5e+20, "900 K": 1e+21}, "seebeck_coefficient_at_that_power_factor_microvolt_per_K": {"300 K": 105, "600 K": 115, "900 K": 123}, "gap_of_these_bands_eV": 0.45}, "ground_state": {"method": "r²SCAN", "program": "dft", "energy_above_hull_meV_per_atom": 51, "magnetic_order": "none"}, "notes_on_the_results": {"notes": ["The undoped crystal's own electrons and holes change the coefficient by 10 μV/K or more up to 10¹⁹ per cm³ at 600 K and up to 10¹⁹ at 900 K, and the second set's often at heavier doping and lower temperature too. Those values, of which some even have their sign reversed, hang on the gap, and on giving electrons and holes the same relaxation time. r²SCAN usually makes a gap too narrow. HSE06 gives these bands a gap of 0.98 eV.", "The bands have a gap of 0.45 eV, against a gap of 0.46 eV without spin–orbit coupling.", "Within 0.3 eV of their top, the valence bands have maxima at Γ (one valley), at Γ (one valley, 0.03 eV lower) and at Γ (one valley, 0.07 eV lower).", "The sums count the calculated bands' states within 1.2 eV of the band edges, with BoltzTraP2's limit on the Fermi function's argument (fd._FD_XMAX) set to 60. For the second set, our script finds the mean squared velocity at each energy in bins of 0.005 meV, on up to eight randomly shifted k-meshes.", "BoltzTraP2 interpolated the bands from 724 k-points that symmetry leaves distinct, and misses further points near the edges by about 2 meV. The crystal's lattice planes lie up to 8.3 Å apart, so each k-point near a band edge was put on a line of 20 across the zone, at right angles to those planes. As a check, the sums were repeated with lines of half as many, and with a Fourier series that is smoother from one line to the next, each time with other random shifts. That changes the given tables of Seebeck coefficients and conductivities by 2% or less, with a coefficient's size taken as at least 86 μV/K and at most 500.", "The highest power factor is sought among the dopings of 10¹⁷ to 10²¹ per cm³ that give the coefficient the carriers' own sign, and leave the Fermi level within 0.5 eV of the gap. At 900 K it is still rising at one of those limits.", "The remaining notes are on the crystal's structure and ground state.", "In r²SCAN, a gap as narrow as this crystal's is often half the real one, or less."]}, "run_times": {"this_property": ["r²SCAN+SOC single point with band energies, 3 runs (6 atoms, 243 k-points): from 7 s (bands at 68 k-points) to 8 s (bands at 111 k-points) on 16 vCPUs (AMD EPYC), summing to 22 s.", "r²SCAN+SOC single point with band energies, 3 runs (6 atoms, 243 k-points, bands at 168 k-points): 56 to 64 s each on 4 vCPUs (Intel Xeon), summing to 2.9 min.", "BoltzTraP2, band interpolation and Boltzmann transport, 3 runs (6 atoms, 6 bands): from 15 s (724 irreducible k-points) to 18 s (579 irreducible k-points) on 4 vCPUs (AMD EPYC), summing to 50 s.", "BoltzTraP2, band interpolation and search for valleys (6 atoms, 6 bands, 226 irreducible k-points): 6 s on 4 vCPUs (AMD EPYC).", "Together these used 21 vCPU-minutes."]}}